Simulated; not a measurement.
{"formula": "Cs3Y2(NH2)9", "space_group": "R-3c", "property": "orbital make-up of the electronic states", "method": {"name": "r²SCAN, with Löwdin's projections of the states", "program": "our DFT code", "known_error": "In our tests on 61 crystals, our DFT code and VASP agreed within 0.05 eV on a centre and 1 point on a share nine times in ten, but another choice of orbitals often changes a share by 10 to 60% of itself, and typically moves a centre by 0.1 eV, or by 0.3 for an early metal's d and 0.7 for a metal's p."}, "notes": ["Our DFT code projects the states on free atoms' orbitals, made orthogonal by Löwdin's method, and our own script averages over energy, so counts and shares are approximate.", "A shell's centre is the mean energy of the middle 80% of its filled states, over all its element's atoms, and its marks are the means around their 10% and 90% points. Its count includes its share of the bonds, so a formally empty shell has one too.", "What a shell has below the lowest energy that is counted, as in the 2s bands of N, O and F, is left out, so its count can be short.", "Energies are from the valence-band top, and states are counted down to −12 eV, or −17 for Cs 5p. A shell may have gaps between its marks, so its centre is a mean and needn't be a level. Weight in a distant band can pull a mark far out, and the centre too.", "The shares of the highest filled and the lowest empty state are means over any states that are degenerate with them. Those within 0.3 eV can differ, since a flatter band nearby can outweigh that state.", "The empty d shell of Cs isn't projected on, so the other atoms' shares take in part of that weight.", "The d shell of Y is wide enough to take in part of the neighbours' states, so its weight in the filled states can be too high.", "These states are calculated without spin–orbit coupling, which would split Cs 5p.", "The remaining notes are on the crystal's structure and ground state.", "The gap in r²SCAN is typically 20 to 30% too narrow, by our tests."], "caution": "Some of these results are doubtful; see the notes after them.", "structure": {"cell": {"a": 12.232, "c": 18.064}, "sites": [["Cs", "18e", 0.3586, 0, 0.25], ["Y", "12c", 0, 0, 0.1537], ["N", "18e", 0.8564, 0, 0.25], ["N", "36f", 0.0068, 0.163, 0.4152], ["H", "36f", -0.0051, 0.2388, 0.4088], ["H", "36f", 0.0495, 0.1748, 0.4653], ["H", "36f", 0.0732, 0.2319, 0.7604]], "relaxed_in": "r²SCAN", "starting_structure": "a calculated one from the Materials Project"}, "values": {"filled_shells": {"Cs 5p": {"electrons_per_atom": 5.9, "centre_eV": -8.06, "lower_mark_eV": -8.2, "upper_mark_eV": -7.5}, "Y 4d": {"electrons_per_atom": 1.3, "centre_eV": -2.37, "lower_mark_eV": -5.1, "upper_mark_eV": -0.4}, "N 2p": {"electrons_per_atom": 4.4, "centre_eV": -2.76, "lower_mark_eV": -6.3, "upper_mark_eV": -0.3}, "H 1s": {"electrons_per_atom": 0.4, "centre_eV": -5.81, "lower_mark_eV": -6.9, "upper_mark_eV": -3.1}}, "shares_within_0.3_eV_of_the_valence_band_top_percent": {"N 2p": 93, "Y 4d": 2, "H 1s": 1, "the rest": 5}, "shares_within_0.3_eV_of_the_conduction_band_bottom_percent": {"H 1s": 10, "N 2p": 6, "the rest": 84}, "shares_of_the_highest_filled_state_percent": {"N 2p": 96, "Y 4d": 1, "the rest": 3}, "shares_of_the_lowest_empty_state_percent": {"H 1s": 9, "N 2p": 4, "the rest": 87}}, "ground_state": {"method": "r²SCAN", "program": "our DFT code", "energy_above_hull_meV_per_atom": 0, "magnetic_order": "none"}, "notes_on_the_results": {"notes": ["The highest energy at which Cs 5p holds most of the states is −7.85 eV, and the next band begins 0.95 eV above that.", "The rest of the states lies in shells that aren't named, such as most elements' outer s, or in no orbital, as between the atoms. At the conduction-band bottom it is so large that the named shells are a poor description. Most metals' empty p shells aren't projected on, so their neighbours' counts and shares take in part of that weight."]}, "run_times": {"this_property": ["Our DFT code, r²SCAN single point with density of states (64 atoms, 3×3×3 k-mesh, 6×6×6 k-mesh for the density of states): 54 s on 16 vCPUs (AMD EPYC)."]}}